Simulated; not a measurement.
{"formula": "Y2AlGe3", "space_group": "Pnma", "property": "surface energy and work function", "of": {"face": "(1 0 0)", "termination": "Ge, with Al at 0.53 Å beneath it as cut"}, "method": {"name": "r²SCAN on a slab", "program": "dft", "known_error": "In our r²SCAN tests, work functions were 0.2 eV too low on average and up to 0.7 (37 faces of 16 crystals), and five elements' mean surface energies within 21% of measurement; compounds' are untested."}, "notes": ["The surface stress is rough: in our test on one face of a metal, it went from 0.8 to 1.9 N/m with the mesh and the thickness.", "The cut isn't flat, but goes round some atoms.", "The cut breaks 13.4 Y–Ge (2.96 to 3.01 Å), 5.4 Al–Ge (2.55 to 2.64 Å), 5.4 Y–Al (3.39 Å) and 2.7 Ge–Ge (2.52 Å) bonds per nm², besides 2.7 Al–Al (3.13 Å) contacts, for the two new faces together.", "The slab is bare and stoichiometric. A learned potential (PET-OMat) chose its cut and starting positions, from which r²SCAN relaxed it. A reconstruction may have been missed, and no other thickness was tried."], "caution": "Some of these results are doubtful; see the notes after them.", "structure": {"cell": {"a": 6.803, "b": 4.21, "c": 17.692}, "sites": [["Y", "4c", 0.1751, 0.25, 0.203], ["Y", "4c", 0.1661, 0.25, 0.4137], ["Al", "4c", 0.4484, 0.25, 0.5622], ["Ge", "4c", 0.0267, 0.25, 0.6774], ["Ge", "4c", 0.1374, 0.25, 0.8136], ["Ge", "4c", 0.2475, 0.25, 0.0332]], "relaxed_in": "r²SCAN", "starting_structure": "a calculated one from the Materials Project", "slab": {"atoms": 48, "thickness_A": 13.6, "surface_cell": {"a": 4.21, "b": 17.69, "gamma": 90.0}}}, "values": {"surface_energy_J_per_m2": 0.81, "work_function_eV": 4.12, "tensile_surface_stress_averaged_over_directions_N_per_m": 0.6, "outer_atoms_move_out_from_slab_middle_A": {"Ge": -0.16}}, "ground_state": {"method": "r²SCAN", "program": "dft", "energy_above_hull_meV_per_atom": 6, "magnetic_order": "none"}, "notes_on_the_results": {"notes": ["Relaxing forms new Al–Ge bonds of 2.61 Å in place of severed ones.", "It moves Al atoms by up to 1.1 Å, so the values are of a face that has rearranged, and may no longer end as it was cut.", "Another cut of this face gives 0.94 J/m²."]}, "run_times": {"this_property": ["The learned potential PET-OMat, first guess at the structure, which DFT may not use (24 atoms): 9 s on 4 vCPUs (AMD EPYC).", "The learned potential PET-OMat, screening and relaxations of candidate slabs, 3 runs (at most 112 atoms): from 66 s (1 face) to 5.3 min (14 faces) on 16 vCPUs (AMD EPYC), summing to 8.0 min.", "r²SCAN relaxation in a fixed cell, 2 runs (48 atoms, cell with vacuum, 6 steps): 67 s (18 k-points) and 74 s (27 k-points) on 16 vCPUs (AMD EPYC).", "r²SCAN relaxation in a fixed cell (48 atoms, 27 k-points, cell with vacuum, 7 steps): 7 s on one H100 GPU.", "r²SCAN relaxation in a fixed cell (24 atoms, 54 k-points, cell with vacuum, 7 steps): 2.2 min on 4 vCPUs (AMD EPYC 9R45).", "r²SCAN single point, 3 runs: from 43 s (24 atoms, 520 k-points) to 2.3 min (48 atoms, 52 k-points, cell with vacuum) on 16 vCPUs (AMD EPYC), summing to 4.2 min.", "r²SCAN single point, 4 runs: from 1.9 min (48 atoms, 39 k-points, cell with vacuum) to 3.4 min (24 atoms, 104 k-points, cell with vacuum) on 4 vCPUs (Intel Xeon), summing to 10 min.", "r²SCAN relaxation in a fixed cell, 2 runs (cell with vacuum): 22 s (24 atoms, 54 k-points, 6 steps) and 59 s (48 atoms, 18 k-points, 7 steps) on 16 vCPUs (AMD EPYC).", "r²SCAN single point, 2 runs (cell with vacuum): 41 s (24 atoms, 104 k-points) and 54 s (48 atoms, 39 k-points) on 16 vCPUs (AMD EPYC).", "Together these used 5.5 vCPU-hours and 7 s of an H100.", "These runs were for 6 cuts of its faces together."]}}